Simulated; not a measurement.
{"formula": "Mg2VPd9", "space_group": "P4/mmm", "property": "magnetic moments under pressure", "method": {"name": "r²SCAN, from cells of slightly less and more volume with the shape and atoms relaxed, at 0 K", "program": "dft", "known_error": "In our tests of r²SCAN on three strongly magnetic metals, the net moment's fall with pressure was within 12% of the measured one in two of them, but three times too small in YFe₂, and in 29 crystals whose d ln m/d ln V was 1 or more, another meta-GGA found no magnetic order in half, and typically differed by a factor of two in the rest."}, "notes": ["The remaining notes are on the crystal's structure and ground state.", "r²SCAN can give a metal moments that are too large, or that the real one lacks, and can choose the wrong order."], "structure": {"cell": {"a": 3.896, "c": 11.814}, "sites": [["Mg", "2g", 0, 0, 0.3334], ["V", "1a", 0, 0, 0], ["Pd", "1c", 0.5, 0.5, 0], ["Pd", "2e", 0, 0.5, 0.5], ["Pd", "2h", 0.5, 0.5, 0.3292], ["Pd", "4i", 0, 0.5, 0.1595]], "relaxed_in": "r²SCAN", "starting_structure": "a calculated one from the Alexandria database"}, "values": {"log_moment_slope_with_log_volume": 1.9, "hydrostatic_bulk_modulus_GPa": 155}, "ground_state": {"method": "r²SCAN", "program": "dft", "energy_above_hull_meV_per_atom": 8, "magnetic_order": "antiferromagnetic"}, "notes_on_the_results": {"notes": ["With 2% less and more volume (steps of 0.02 in ln V), and the shape and atoms relaxed, in the same magnetic order, the pressure changes by +3.26 and −2.93 GPa, which is a bulk modulus of 155 GPa. Each 1% of volume changes a by 0.32% and c by 0.35%.", "The integral of the spin density's size, which is 0.18 μB per atom, changes by −3.91% when squeezed and by +3.71% when stretched, so d ln m/d ln V is 1.90."]}, "run_times": {"this_property": ["r²SCAN relaxation in a fixed cell, 5 runs (24 atoms, 243 k-points, spin-polarised): from 39 s (1 step) to 81 s (3 steps) on 16 vCPUs, summing to 5.0 min."]}}